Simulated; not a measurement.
{"formula": "Cs3AsO3S", "space_group": "P2_1/m", "property": "band gap under pressure", "method": {"name": "r²SCAN+rVV10, from cells of slightly less and more volume with the shape and atoms relaxed, at 0 K", "program": "dft", "known_error": "In our tests of r²SCAN on nine mostly stiff crystals without moments, the gap's dE/d ln V was on average 1.0 eV from the measured one and its dE/dP 7 meV per GPa, though a soft crystal's error per GPa can be many times that."}, "notes": ["The remaining notes are on the crystal's structure and ground state.", "The gap in r²SCAN+rVV10 is typically 20 to 30% too narrow, by our tests."], "structure": {"cell": {"a": 6.778, "b": 6.322, "c": 9.532, "beta": 98.47}, "sites": [["Cs", "2e", 0.1747, 0.25, 0.0279], ["Cs", "2e", 0.2367, 0.25, 0.5096], ["Cs", "2e", 0.7019, 0.25, 0.2413], ["As", "2e", 0.8139, 0.25, 0.7112], ["O", "2e", 0.7023, 0.25, 0.5406], ["O", "4f", 0.0411, 0.532, 0.2556], ["S", "2e", 0.5891, 0.25, 0.8551]], "relaxed_in": "r²SCAN+rVV10", "starting_structure": "a guess, made by putting other elements into another crystal's structure, and relaxing or resizing it with learned potentials"}, "values": {"gap_slope_with_pressure_meV_per_GPa": 139, "gap_slope_with_log_volume_eV": -3.71, "least_direct_gap_slope_with_log_volume_eV": -3.71, "hydrostatic_bulk_modulus_GPa": 26.7}, "ground_state": {"method": "r²SCAN+rVV10", "program": "dft", "energy_above_hull_meV_per_atom": 0, "band_gap_eV": 4.1, "magnetic_order": "none"}, "notes_on_the_results": {"notes": ["With 2% less and more volume (steps of 0.02 in ln V), and the shape and atoms relaxed, the pressure changes by +0.56 and −0.50 GPa, which is a bulk modulus of 26.7 GPa. Each 1% of volume changes a by 0.49%, b by 0.36% and c by 0.17%, and the angles too.", "The r²SCAN+rVV10 gap changes by +73 meV when squeezed and by −75 meV when stretched, so dE/d ln V is −3.71 eV and dE/dP is 139.1 meV per GPa.", "The gap stays direct, so the least direct gap has nearly the same slope."]}, "run_times": {"this_property": ["r²SCAN+rVV10 relaxation in a fixed cell, 7 runs (16 atoms, 96 k-points): from 12 s (4 steps) to 44 s (5 steps) on 16 vCPUs, summing to 2.8 min.", "r²SCAN+rVV10 single point with band energies, 3 runs (16 atoms, 24 k-points, bands at 36 k-points): 5 to 13 s each on 16 vCPUs, summing to 29 s.", "Together these used 52 vCPU-minutes."]}}